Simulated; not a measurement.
{"material": "TiCu₂Al on CdSe(0001)", "family": "metallic compounds on III–V and II–VI semiconductors", "design": {"semiconductor": "CdSe", "face": "(0001)", "contact": "TiCu2Al"}, "name": "TiCu₂Al on CdSe(0001)", "semiconductor": "CdSe", "semiconductor_face": "(0001)", "contact": "TiCu2Al", "contact_structure": "relaxed from COD 1541231", "contact_space_group": "Fm-3m", "spin": "none, so any magnetic order is left out", "terminating_element": null, "segregated_element": null, "method": "Periodic cells of alternating semiconductor and contact, each with two interfaces and its own orientation of the contact, which takes the strain. The learned potential PET-MAD chose each cell's endings and arrangement. Our DFT code then relaxed all but the semiconductor's middle in r²SCAN (PAW, 480 eV). A barrier joins r²SCAN's Fermi level to the bulk's HSE06 band edges through the electrostatic potential in that middle, with spin–orbit coupling in the valence edge. It is the named face's, and the interface energy is the mean of that face's and the opposite one's. The interface energy is against the bulk semiconductor and the strained contact, whose strain energy is the learned potential's, at the chemical potentials given, which are in the middle of any range that is left free, and against the pure element for any added atoms. That with no reservoir has each cell at the potentials that favour it least, of those that the two crystals allow. A relaxation has settled once its forces are under 0.12 eV/Å and the next step promises under 0.03 eV, or once they are under 0.35 eV/Å and two steps have gained under 0.03 eV.", "check_against_measurements": {"summary": "This method failed its comparison with measurements on such contacts. Against 47 published barriers of cleanly laid contacts on III–V crystals, nearly all pure metals and two on an antimony-covered face, it was 0.30 eV off (root mean square), and 0.19 eV too low on average. The difference between two contacts on one crystal was 0.22 eV off, which is worse than the 0.17 eV of predicting none, though the difference between two semiconductors under one metal did beat that. These compounds, the ordered alloys and interface energies are unchecked. So these values are this method's, and aren't known to be a real contact's.", "properties": {}}, "notes": ["on this polar face the barrier is rough, as the potential's slope in the semiconductor's middle is followed in a straight line to the face", "every interface is clean and at 0 K; the search lets the outer 3 to 4 Å of each crystal mix, which for a reactive metal can take up most or all of the contact, as that may be only 11 Å thick", "the search is short and can miss the lowest arrangement, and the barriers have no image lowering or band bending", "the k-mesh is shifted to leave out the zone's centre, so states at a band's very edge aren't sampled; a negative barrier means that the Fermi level lies in the band, and its size is rough", "VASP supplied the band edges' small steps from the k-mesh to the true extrema, and the spin–orbit shift", "the search could add or remove outer atoms, so the element that meets the contact needn't be the one that usually ends this face", "the comparison with measurements above has no II–VI crystal; in a separate one, electron barriers on ZnS, ZnTe and CdTe were nearly 0.4 eV too low"], "caution": "Some of these results are doubtful; see the notes after them.", "electron_barrier_eV": -0.41, "hole_barrier_eV": 1.83, "hse06_band_gap_eV": 1.41, "interface_energy_J_per_m2": 0.18, "interface_energy_with_no_reservoir_J_per_m2": 1.4, "values_are": "means over the cells", "cells_without_a_result": 0, "barrier_standard_error_eV": 0.14, "barrier_standard_error_is": "from the 0.14 eV by which such a contact's cells usually scatter", "chemical_potentials_against_the_elements_eV": {"Cd": -0.76, "Se": -0.76, "Ti": -0.46, "Cu": -0.23, "Al": -0.46}, "cells": [{"contact_face": "(111)", "contact_strains_percent": [2.8, 2.8], "area_angstrom2": 49.1, "formula": "Al12Cd20Cu24Se25Ti16", "electron_barrier_eV": -0.41, "hole_barrier_eV": 1.83, "interface_energy_J_per_m2": 0.18, "rough_electron_barrier_at_the_opposite_face_eV": 0.11, "depth_of_the_deepest_atom_whose_bonding_differs_from_the_bulks_angstrom": 4.5, "k_mesh": [4, 4, 1], "largest_force_eV_per_angstrom": 0.068, "relaxation_settled": true, "thickest_mixed_layer_angstrom": 1.7, "contact_atoms": 52, "contact_atoms_over_3.6_angstrom_from_the_semiconductors": 34, "structure_from_the_learned_potential": {"lattice_angstrom": [[0.0, 7.528, 0.0], [-6.519, -3.764, 0.0], [-2.154, 0.628, 40.86]], "species": ["Cu", "Cu", "Cu", "Al", "Al", "Al", "Cu", "Cu", "Cu", "Cd", "Ti", "Ti", "Se", "Se", "Se", "Ti", "Cd", "Se", "Se", "Se", "Cd", "Cd", "Cd", "Se", "Se", "Se", "Cd", "Cd", "Cd", "Se", "Se", "Se", "Cd", "Cd", "Cd", "Se", "Se", "Se", "Cd", "Cd", "Cd", "Se", "Se", "Se", "Cd", "Cd", "Cd", "Se", "Se", "Se", "Cd", "Cd", "Cd", "Se", "Se", "Se", "Se", "Ti", "Ti", "Ti", "Ti", "Cu", "Cu", "Cu", "Al", "Al", "Al", "Cu", "Cu", "Cu", "Ti", "Ti", "Ti", "Cu", "Cu", "Cu", "Al", "Al", "Al", "Cu", "Cu", "Cu", "Ti", "Ti", "Ti", "Cu", "Cu", "Cu", "Al", "Al", "Al", "Cu", "Cu", "Cu", "Ti", "Ti", "Ti"], "cartesian_positions_angstrom": [[-2.245, -1.135, -16.452], [-4.429, 2.582, -16.223], [-0.026, 2.66, -16.23], [-2.262, 3.884, -15.551], [-0.092, 0.127, -15.536], [-4.364, 0.089, -15.451], [0.014, 5.078, -14.827], [-2.268, 1.382, -14.711], [-4.466, -2.398, -14.719], [-2.139, -1.315, -13.782], [-4.475, 2.674, -13.602], [-0.132, 2.637, -13.608], [-2.402, 2.033, -12.373], [-6.206, 1.141, -12.411], [-4.962, -2.547, -12.338], [-4.088, -0.09, -12.149], [-1.316, -0.545, -11.22], [-4.278, -0.039, -9.54], [-2.15, 3.778, -9.474], [0.0, -0.03, -9.073], [-6.584, -1.171, -8.445], [-2.232, 6.107, -8.324], [-4.184, 2.481, -8.448], [-6.519, -1.255, -5.757], [-2.173, 6.273, -5.757], [-4.346, 2.509, -5.757], [-4.346, 0.0, -4.877], [0.0, 0.0, -4.877], [-2.173, 3.764, -4.877], [-4.346, 0.0, -2.212], [0.0, 0.0, -2.212], [-2.173, 3.764, -2.212], [-6.519, -1.255, -1.332], [-2.173, 6.273, -1.332], [-4.346, 2.509, -1.332], [-6.519, -1.255, 1.332], [-2.173, 6.273, 1.332], [-4.346, 2.509, 1.332], [-4.346, 0.0, 2.212], [0.0, 0.0, 2.212], [-2.173, 3.764, 2.212], [-4.346, 0.0, 4.877], [0.0, 0.0, 4.877], [-2.173, 3.764, 4.877], [-6.519, -1.255, 5.757], [-2.173, 6.273, 5.757], [-4.346, 2.509, 5.757], [-6.559, -1.265, 8.463], [-2.174, 6.268, 8.447], [-4.34, 2.457, 8.44], [-6.484, 3.741, 9.214], [-2.225, 3.777, 9.283], [-4.376, -0.076, 9.347], [-4.21, -2.12, 11.549], [-0.487, -0.35, 12.009], [-1.654, 3.356, 12.102], [-4.821, 0.975, 11.924], [-2.477, 1.005, 12.567], [-4.405, 3.321, 12.829], [-6.114, -1.777, 13.31], [-2.447, 5.7, 13.496], [-4.408, 0.031, 14.183], [-0.118, 6.989, 14.44], [-2.188, 3.143, 14.455], [-0.103, 4.501, 15.195], [-4.394, 4.618, 15.21], [-2.194, 0.695, 15.206], [-4.391, 2.098, 15.658], [-0.13, 1.988, 15.986], [-2.154, 5.77, 16.099], [-2.297, 3.242, 16.913], [-4.425, -0.439, 16.707], [0.05, 6.984, 16.892], [-4.395, 4.626, 17.712], [-0.107, 4.464, 17.725], [-2.184, 0.686, 17.687], [-0.066, 1.999, 18.538], [-2.21, 5.769, 18.58], [-4.393, 1.989, 18.502], [-2.184, 3.276, 19.467], [-4.405, -0.534, 19.322], [-0.069, 7.036, 19.454], [-4.395, 4.494, 20.235], [-0.018, 4.524, 20.276], [-2.247, 0.759, 20.234], [-0.055, 1.985, 21.073], [-2.225, 5.767, 21.074], [-4.381, 2.018, 21.089], [-2.206, 3.26, 22.003], [-4.402, -0.505, 21.894], [-0.046, 7.013, 22.001], [-4.393, 4.552, 22.782], [0.002, 4.487, 22.854], [-2.262, 0.728, 22.788], [-0.074, 1.968, 23.629], [-2.204, 5.756, 23.596], [-4.378, 2.039, 23.645]]}, "structure_relaxed_in_r2scan": {"lattice_angstrom": [[0.0, 7.528, 0.0], [-6.519, -3.764, 0.0], [-2.211, 0.668, 40.873]], "species": ["Cu", "Cu", "Cu", "Al", "Al", "Al", "Cu", "Cu", "Cu", "Cd", "Ti", "Ti", "Se", "Se", "Se", "Ti", "Cd", "Se", "Se", "Se", "Cd", "Cd", "Cd", "Se", "Se", "Se", "Cd", "Cd", "Cd", "Se", "Se", "Se", "Cd", "Cd", "Cd", "Se", "Se", "Se", "Cd", "Cd", "Cd", "Se", "Se", "Se", "Cd", "Cd", "Cd", "Se", "Se", "Se", "Cd", "Cd", "Cd", "Se", "Se", "Se", "Se", "Ti", "Ti", "Ti", "Ti", "Cu", "Cu", "Cu", "Al", "Al", "Al", "Cu", "Cu", "Cu", "Ti", "Ti", "Ti", "Cu", "Cu", "Cu", "Al", "Al", "Al", "Cu", "Cu", "Cu", "Ti", "Ti", "Ti", "Cu", "Cu", "Cu", "Al", "Al", "Al", "Cu", "Cu", "Cu", "Ti", "Ti", "Ti"], "cartesian_positions_angstrom": [[-2.25, -1.131, -16.447], [-4.398, 2.531, -16.22], [0.01, 2.651, -16.214], [-2.271, 3.876, -15.563], [-0.108, 0.127, -15.566], [-4.376, 0.091, -15.405], [-0.016, 5.118, -14.822], [-2.27, 1.406, -14.734], [-4.531, -2.404, -14.73], [-2.191, -1.333, -13.822], [-4.454, 2.661, -13.606], [-0.115, 2.704, -13.599], [-2.366, 2.025, -12.384], [-6.206, 1.194, -12.408], [-4.966, -2.544, -12.344], [-4.077, -0.098, -12.167], [-1.306, -0.523, -11.264], [-4.278, -0.04, -9.532], [-2.15, 3.779, -9.452], [0.002, -0.028, -9.072], [-6.567, -1.172, -8.461], [-2.225, 6.125, -8.342], [-4.199, 2.473, -8.468], [-6.519, -1.255, -5.757], [-2.173, 6.273, -5.757], [-4.346, 2.509, -5.757], [-4.346, 0.0, -4.877], [0.0, 0.0, -4.877], [-2.173, 3.764, -4.877], [-4.346, 0.0, -2.212], [0.0, 0.0, -2.212], [-2.173, 3.764, -2.212], [-6.519, -1.255, -1.332], [-2.173, 6.273, -1.332], [-4.346, 2.509, -1.332], [-6.519, -1.255, 1.332], [-2.173, 6.273, 1.332], [-4.346, 2.509, 1.332], [-4.346, 0.0, 2.212], [0.0, 0.0, 2.212], [-2.173, 3.764, 2.212], [-4.346, 0.0, 4.877], [0.0, 0.0, 4.877], [-2.173, 3.764, 4.877], [-6.519, -1.255, 5.757], [-2.173, 6.273, 5.757], [-4.346, 2.509, 5.757], [-6.573, -1.28, 8.445], [-2.158, 6.243, 8.439], [-4.35, 2.452, 8.411], [-6.475, 3.737, 9.292], [-2.241, 3.749, 9.342], [-4.364, -0.106, 9.314], [-4.31, -2.18, 11.564], [-0.536, -0.409, 12.054], [-1.582, 3.45, 12.12], [-4.723, 1.027, 11.805], [-2.392, 1.121, 12.466], [-4.364, 3.284, 12.917], [-6.087, -1.807, 13.431], [-2.593, 5.696, 13.517], [-4.388, 0.168, 14.068], [-0.099, 6.92, 14.455], [-2.134, 3.126, 14.461], [-0.043, 4.439, 15.21], [-4.372, 4.573, 15.276], [-2.181, 0.671, 15.143], [-4.367, 2.086, 15.689], [-0.162, 1.947, 16.01], [-2.073, 5.758, 16.021], [-2.253, 3.268, 16.909], [-4.384, -0.522, 16.633], [0.047, 6.997, 16.892], [-4.379, 4.566, 17.785], [-0.023, 4.458, 17.734], [-2.184, 0.721, 17.655], [-0.057, 2.004, 18.548], [-2.2, 5.785, 18.54], [-4.375, 1.974, 18.477], [-2.217, 3.282, 19.466], [-4.416, -0.512, 19.308], [-0.025, 7.025, 19.461], [-4.379, 4.512, 20.297], [-0.04, 4.519, 20.31], [-2.221, 0.75, 20.248], [-0.042, 1.985, 21.079], [-2.218, 5.787, 21.054], [-4.367, 1.997, 21.046], [-2.224, 3.277, 22.008], [-4.423, -0.485, 21.901], [-0.063, 7.017, 22.007], [-4.45, 4.592, 22.818], [-0.04, 4.504, 22.916], [-2.304, 0.757, 22.785], [-0.126, 1.986, 23.632], [-2.252, 5.787, 23.592], [-4.414, 2.073, 23.618]]}}], "notes_on_the_results": {"notes": ["in cell 1 the two interfaces together are rich in the semiconductor's anions, as the search could choose among a face's endings and add atoms; a real contact with fewer to draw on could have another barrier", "at electron barriers under 0.16 eV the Fermi level is inside r²SCAN's own conduction band, whose electrons may hold the barrier up", "in its cell the two crystals have mixed, so the interface isn't abrupt: the barrier there is that of the mixed layer found, and not of the contact's own crystal and face, and the interface energy includes the heat of that reaction, as far as this thin cell and short search let it go", "the search could add or remove atoms at the chemical potentials given, as if from a reservoir, and the interface energy includes what that gained; had the two crystals been their only source, with pure elements left over, the same cells would give 1.40 J/m², or less if those elements reacted in turn", "the calculated gap is 0.2 to 0.4 eV narrower than the measured one"]}, "run_times": ["structure search with the learned potential PET-MAD (97 atoms): 562 s on 16 vCPUs (AMD EPYC).", "r²SCAN relaxation in our DFT code (97 atoms): 162 s on 16 vCPUs (AMD EPYC).", "r²SCAN single point in our DFT code (97 atoms): 442 s on 16 vCPUs (AMD EPYC)."]}